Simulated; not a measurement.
{"formula": "NiP2", "space_group": "C2/c", "property": "orbital make-up of the electronic states", "method": {"name": "r²SCAN, with Löwdin's projections of the states", "program": "our DFT code", "known_error": "In our tests on 61 crystals, our DFT code and VASP agreed within 0.05 eV on a centre and 1 point on a share nine times in ten, but another choice of orbitals often changes a share by 10 to 60% of itself, and typically moves a centre by 0.1 eV, or by 0.3 for an early metal's d and 0.7 for a metal's p."}, "notes": ["Our DFT code projects the states on free atoms' orbitals, made orthogonal by Löwdin's method, and our own script averages over energy, so counts and shares are approximate.", "A shell's centre is the mean energy of the middle 80% of its filled states, over all its element's atoms, and its marks are the means around their 10% and 90% points. Its count includes its share of the bonds, so a formally empty shell has one too.", "Energies are from the valence-band top, and states are counted down to −12 eV, or −17 for P 3p. A shell may have gaps between its marks, so its centre is a mean and needn't be a level. Weight in a distant band can pull a mark far out, and the centre too.", "The shares of the highest filled and the lowest empty state are means over any states that are degenerate with them. Those within 0.3 eV can differ, since a flatter band nearby can outweigh that state.", "The rest of the states lies in shells that aren't named, such as most elements' outer s, or in no orbital, as between the atoms. Most metals' empty p shells aren't projected on, so their neighbours' counts and shares take in part of that weight.", "The remaining notes are on the crystal's structure and ground state.", "A real form can lie above another if it is made at high pressure or temperature. DFT can also misrank two forms, as r²SCAN puts rutile above anatase, and hcp Co above bcc."], "caution": "The crystal's structure or ground state is in some doubt; see the notes after the results.", "values": {"filled_shells": {"Ni 3d": {"electrons_per_atom": 8.8, "centre_eV": -1.96, "lower_mark_eV": -4.1, "upper_mark_eV": -0.8}, "P 3p": {"electrons_per_atom": 3.5, "centre_eV": -4.33, "lower_mark_eV": -9.4, "upper_mark_eV": -1.3}}, "shares_within_0.3_eV_of_the_valence_band_top_percent": {"Ni 3d": 76, "P 3p": 16, "the rest": 9}, "shares_within_0.3_eV_of_the_conduction_band_bottom_percent": {"P 3p": 49, "Ni 3d": 17, "the rest": 35}, "shares_of_the_highest_filled_state_percent": {"Ni 3d": 76, "P 3p": 15, "the rest": 8}, "shares_of_the_lowest_empty_state_percent": {"P 3p": 51, "Ni 3d": 14, "the rest": 35}}, "structure": {"cell": {"a": 6.472, "b": 5.574, "c": 5.596, "beta": 119.16}, "sites": [["Ni", "4c", 0.25, 0.25, 0], ["P", "8f", 0.1953, 0.115, 0.3332]], "relaxed_in": "r²SCAN", "starting_structure": "a measured one from the Crystallography Open Database"}, "ground_state": {"method": "r²SCAN", "program": "our DFT code", "energy_above_hull_meV_per_atom": 20, "magnetic_order": "none"}, "notes_on_the_results": {"notes": ["The remaining notes are on the crystal's structure and ground state.", "The crystal lies 20 meV per atom above another structure of this formula, one built by analogy with a form of CoP₂, in space group Pnnm.", "In r²SCAN, a gap as narrow as this crystal's is often half the real one, or less."]}, "run_times": {"this_property": ["Our DFT code, r²SCAN single point with density of states (6 atoms, 384 k-points, 2,352-point k-mesh for the density of states): 12 s on 16 vCPUs (AMD EPYC)."]}}